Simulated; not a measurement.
{"what": "The passage of one Hf atom through monolayer 1H-MoSe₂ with two Se vacancies, one in each face and as close as they can be.", "series": ["Metals through monolayer 1H-MoSe₂ with two Se vacancies, one in each face and as close as they can be (the metal changes)", "Hf through openings in monolayer 1H-MoSe₂ (the opening changes)", "Hf through sheets with two chalcogen vacancies, one in each face and as close as they can be (the sheet changes)"], "method": "Plane-wave PAW DFT in our DFT code, with a smooth cutoff about 450 eV, Gaussian smearing of 0.01 eV, a dipole correction and a search for lower electronic states at each minimum and top. Structures, and every value that names no other method, are from r²SCAN+rVV10 on Γ alone, at its own lattice constant. The values of HSE06+rVV10, rev-vdW-DF2, RPBE are single points at those structures, and not their own minima or saddles. HSE06's rVV10 has our DFT code's own fitted damping. RPBE has no dispersion. Each value under energies includes the change that r²SCAN+rVV10 gave on a Γ-centred 3×3 k-mesh. The periodic cell is neutral, with one guest, and the sheet free-standing, with no substrate, metal film or field. Energies are static, with no zero-point or thermal terms, and with collinear spin and no spin–orbit coupling.", "search": "The learned potential PET-MAD-S 1.6 proposed the structures: it dropped the atom on up to ten spots of each face (or of one, where they're alike) and put it at 16 random places in the sheet, all within 2.5 Å of the defect's middle, and relaxed 11 ways through, of which 2 had their minima relaxed in DFT. The minima and tops given here were then relaxed in r²SCAN+rVV10, with every atom free and the cell fixed, the tops by a climbing elastic band. The atom was also dropped into the widest channel in r²SCAN+rVV10 itself. The path is the lowest over all those hops, which may be joined through copies by symmetry. Hops that looked far lower than the highest weren't climbed. No path was tried on which the atom stays behind in place of one of the sheet's, so a lower route may exist.", "lab_check": "The barriers are unchecked, as we found no measured one for a metal's passage through a known opening. Against related measurements, mostly on supported sheets or bulk crystals, r²SCAN+rVV10 missed two of our marks. Taking a top under the free atom's energy plus 0.3 eV as passable, it gave 4 of 5 reported outcomes (3 of them inferred with DFT's help), but not the only one that was blocked, Au at bilayer silica. For K on graphene it gave a binding 46% (0.46 eV) stronger, and a height just over 7% lower, than those on graphite, against marks of 25% and 7%. It met our marks on 6 bond lengths in graphene's holes (1.2% off on average; 4 are EXAFS fits of N-doped carbon powders) and on adatoms' sites and magnetism (5 of 6 right, but not Co's site).", "known_errors": "The search can miss a lower path or minimum. A second one, with other random starts and twice the effort, moved 5 of 58 random cases' barriers by over 0.1 eV: one down by 0.4 eV (53%), and four up by 8 to 14%. Another learned potential led DFT to a barrier over 0.1 eV lower in 2 of 27 (by 4 to 5%), and to such a deeper minimum in 1 of 28 (by 7% of its binding). Cells about twice as large moved 10 barriers by 0.05 eV on average (1.5% of their mean, but 45% of the smallest), and their binding energies by up to 7%, though the cases that depend most on the k-mesh weren't among them. In 4 cases VASP, on the same structures, differed by up to 0.02 eV in the barrier (at most 8%) and up to 0.13 eV in the binding energy (29% of that one).", "definitions": "A minimum counts if the guest has pulled none of the sheet's atoms from its place and lies within 3.3 Å of the defect's axis, or else only where no other was found. A landing is the lowest such one that an atom dropped from that side relaxed into, which can lie within the sheet, or at which the proposed paths stopped at over 2.2 Å from the middle on that side, if the way from there has the same top. A barrier is the path's top over that landing, so it leaves out the energy to get away again afterwards. The binding energy is the free atom's and the empty sheet's, less that of the deepest minimum that counts, which needn't lie on the path. A height is over the sheet's middle plane, as that lies about the atom. The solid metal is hcp Hf.", "empty_sheet": {"cell": "Mo27Se52", "unstrained_lattice_constant_A": 3.304, "faces_are_alike": true, "widest_straight_channel_radius_to_the_nuclei_A": 1.78, "cell_moment_muB": {"r²SCAN+rVV10": 0.0, "HSE06+rVV10": 0.0, "rev-vdW-DF2": 0.0, "RPBE": 0.0}, "highest_filled_and_lowest_empty_level_from_the_upper_vacuum_eV": {"r²SCAN+rVV10": [-5.6, -4.43], "HSE06+rVV10": [-5.84, -4.25]}, "about": "This is the lowest form that was found from starts near the plain cut. One whose atoms have hopped to other sites could be lower.", "largest_move_as_the_opening_relaxed_A": 0.28}, "free_atom_moment_muB": {"r²SCAN+rVV10": 2.0, "HSE06+rVV10": 2.0, "rev-vdW-DF2": 2.0, "RPBE": 2.0}, "outcome": "In r²SCAN+rVV10 the opening holds the atom 4.0 eV more tightly than the perfect sheet does, so getting away costs more than passing.", "energies": {"barrier_from_above_eV": {"r²SCAN+rVV10": 2.19, "HSE06+rVV10": 1.95, "rev-vdW-DF2": 2.21, "RPBE": 2.34}, "binding_energy_eV": {"r²SCAN+rVV10": 6.27, "HSE06+rVV10": 6.64, "rev-vdW-DF2": 6.03, "RPBE": 5.17}, "top_over_the_free_atom_eV": {"r²SCAN+rVV10": -4.08, "HSE06+rVV10": -4.69, "rev-vdW-DF2": -3.82, "RPBE": -2.83}, "deepest_minimum_over_the_solid_metal_eV": {"r²SCAN+rVV10": 0.41}, "top_over_the_solid_metal_eV": {"r²SCAN+rVV10": 2.6}, "deepest_minimum_over_an_adatom_on_the_perfect_sheet_eV": {"r²SCAN+rVV10": -3.95, "HSE06+rVV10": -4.43, "rev-vdW-DF2": -3.93, "RPBE": -3.7}, "top_over_an_adatom_on_the_perfect_sheet_eV": {"r²SCAN+rVV10": -1.77, "HSE06+rVV10": -2.48, "rev-vdW-DF2": -1.71, "RPBE": -1.36}}, "agreement": {"barrier_from_above": "The 4 functionals span 0.39 eV (18% of r²SCAN+rVV10's value), and agree on the sign.", "binding_energy": "The 4 functionals span 1.47 eV (23% of r²SCAN+rVV10's value), and agree on the sign.", "top_over_the_free_atom": "The 4 functionals span 1.86 eV (46% of r²SCAN+rVV10's value), and agree on the sign."}, "rates": {"about": "log₁₀ of the passages a second of an atom at the upper landing, by Arrhenius's law with an assumed, and not calculated, attempt frequency of 10¹³ per second. It leaves out getting away on the far side, and the atom's leaving by easier ways.", "at_100_C": {"r²SCAN+rVV10": -16.6, "HSE06+rVV10": -13.3, "rev-vdW-DF2": -16.8, "RPBE": -18.6, "spread_in_decades": 5.3}, "at_400_C": {"r²SCAN+rVV10": -3.4, "HSE06+rVV10": -1.6, "rev-vdW-DF2": -3.5, "RPBE": -4.5, "spread_in_decades": 2.9}}, "landing_from_above": {"height_A": 1.88, "nearest_neighbours_A": {"Mo": [2.63, 2.63, 2.64]}, "guest_hirshfeld_moment_muB": 0.0, "guest_bader_charge_e": 1.23, "largest_move_of_a_sheet_atom_A": 0.2, "cell_moment_muB": {"r²SCAN+rVV10": 0.0, "HSE06+rVV10": 0.0, "rev-vdW-DF2": 0.0, "RPBE": 0.0}, "highest_filled_and_lowest_empty_level_from_the_upper_vacuum_eV": {"r²SCAN+rVV10": [-5.1, -4.06], "HSE06+rVV10": [-5.4, -3.85]}}, "top_of_the_path": {"height_A": 0.8, "nearest_neighbours_A": {"Mo": [2.58, 2.66, 2.79, 3.24], "Se": [2.68, 3.04, 3.09]}, "guest_hirshfeld_moment_muB": 0.0, "guest_bader_charge_e": 1.3, "sheet_bonds_opened": ["Mo–Mo from 2.82 to 4.92 Å", "Mo–Mo from 2.82 to 4.71 Å"], "sheet_bonds_made": ["Mo–Se from 4.40 to 2.64 Å", "Mo–Se from 4.40 to 2.70 Å", "Mo–Mo from 3.49 to 2.51 Å", "Mo–Mo from 3.49 to 2.48 Å"], "largest_move_of_a_sheet_atom_A": 1.83, "cell_moment_muB": {"r²SCAN+rVV10": 0.0, "HSE06+rVV10": 0.0, "rev-vdW-DF2": 0.0, "RPBE": 0.0}, "highest_filled_and_lowest_empty_level_from_the_upper_vacuum_eV": {"r²SCAN+rVV10": [-5.06, -4.38], "HSE06+rVV10": [-5.33, -4.26]}, "energy_of_bending_the_sheet_alone_eV": 3.47}, "path": {"about": "From above to below, in r²SCAN+rVV10, without the finer mesh. Energies count from the landing from above, and the images' include the smearing's entropy.", "steps": [{"minimum_eV": 0.0, "height_A": 1.88, "nearest_neighbours_A": {"Mo": [2.63, 2.63, 2.64]}}, {"hop": "climbed", "top_eV": 2.14, "images_height_A": [1.88, 1.87, 1.6, 1.4, 0.8, 0.29, -0.0], "images_eV": [0.0, 0.47, 1.38, 1.55, 2.14, 1.91, 1.83], "images_cell_moment_muB": [0.0, 0.0, 0.0, 0.0, 0.0, 0.0, 0.0]}, {"minimum_eV": 1.83, "height_A": -0.0, "nearest_neighbours_A": {"Mo": [2.49, 2.66, 2.93, 2.95], "Se": [2.8, 2.8, 2.92, 2.92]}}, {"hop": "a copy of another by symmetry", "top_eV": 2.14, "images_height_A": [0.0, -0.29, -0.8, -1.4, -1.6, -1.87, -1.88], "images_eV": [1.83, 1.91, 2.14, 1.55, 1.38, 0.47, 0.0], "images_cell_moment_muB": [0.0, 0.0, 0.0, 0.0, 0.0, 0.0, 0.0]}, {"minimum_eV": 0.0, "height_A": -1.88, "nearest_neighbours_A": {"Mo": [2.63, 2.63, 2.64]}}], "crosses_this_far_from_the_axis_A": 1.2, "higher_paths_tops_eV": [3.24]}, "structures": {"about": "Cartesian positions in Å, from r²SCAN+rVV10, of the guest and of 24 of the sheet's atoms about its way.", "cell": [[14.866, 8.583, 0.0], [-14.866, 8.583, 0.0], [0.0, 0.0, 17.0]], "empty": ["Mo 3.24 -1.87 0.00", "Mo 1.41 0.81 0.00", "Se 3.15 0.02 1.65", "Se 3.15 0.02 -1.65", "Se -4.94 2.85 1.66", "Se -4.94 2.85 -1.66", "Mo 4.89 0.96 0.00", "Mo -1.41 0.81 0.00", "Mo -3.28 3.76 0.00", "Se -1.59 2.72 1.65", "Se -1.59 2.72 -1.65", "Mo 0.00 3.74 0.00", "Se 1.59 2.72 1.65", "Se 1.59 2.72 -1.65", "Mo 3.28 3.76 0.00", "Mo -3.24 -1.87 0.00", "Se -1.56 -2.74 1.65", "Se -1.56 -2.74 -1.65", "Mo 0.00 -1.63 0.00", "Se 1.56 -2.74 1.65", "Se 1.56 -2.74 -1.65", "Mo -4.89 0.96 0.00", "Se -3.15 0.02 1.65", "Se -3.15 0.02 -1.65"], "landing_from_above": ["Hf 0.00 0.02 1.85", "Mo 3.27 -1.89 -0.01", "Mo 1.57 0.90 -0.07", "Se 3.18 0.01 1.66", "Se 3.26 -0.03 -1.70", "Se -4.93 2.85 1.65", "Se -4.94 2.85 -1.65", "Mo 4.91 0.95 0.00", "Mo -1.57 0.90 -0.07", "Mo -3.27 3.78 0.00", "Se -1.59 2.75 1.66", "Se -1.60 2.83 -1.70", "Mo 0.00 3.77 -0.02", "Se 1.59 2.75 1.66", "Se 1.60 2.83 -1.70", "Mo 3.27 3.78 0.00", "Mo -3.27 -1.89 -0.01", "Se -1.59 -2.75 1.66", "Se -1.65 -2.80 -1.70", "Mo 0.00 -1.80 -0.06", "Se 1.59 -2.75 1.66", "Se 1.65 -2.80 -1.70", "Mo -4.91 0.95 0.00", "Se -3.18 0.01 1.65", "Se -3.26 -0.03 -1.70"], "top_of_the_path": ["Hf -0.66 0.77 0.84", "Mo 3.37 -1.93 -0.02", "Mo 1.79 0.72 0.02", "Se 3.39 -0.09 1.71", "Se 3.35 -0.07 -1.73", "Se -4.87 2.78 1.57", "Se -4.87 2.78 -1.60", "Mo 5.01 0.89 -0.01", "Mo -3.03 1.65 0.04", "Mo -3.22 4.16 -0.02", "Se -1.65 3.08 1.76", "Se -1.53 2.82 -1.57", "Mo 0.11 3.81 0.06", "Se 1.63 2.64 1.72", "Se 1.66 2.69 -1.61", "Mo 3.29 3.72 0.03", "Mo -3.25 -1.90 0.03", "Se -1.49 -2.73 1.65", "Se -1.51 -2.69 -1.62", "Mo 0.21 -1.76 0.01", "Se 1.71 -2.80 1.67", "Se 1.70 -2.78 -1.71", "Mo -5.30 0.64 0.01", "Se -3.41 -0.10 1.80", "Se -3.48 -0.07 -1.69"]}, "run_times": ["relaxation with r²SCAN+rVV10 in our DFT code (3 atoms): 7 s on 8 vCPUs (AMD EPYC).", "starting structures, relaxed by the learned potential PET-MAD-S 1.6 (79 atoms): 41 s on 4 vCPUs (AMD EPYC).", "r²SCAN+rVV10 relaxations in our DFT code, with searches for lower electronic states, 19 runs (79 to 80 atoms): 153 to 2,474 s each on 16 vCPUs (AMD EPYC, AMD EPYC 9755, Intel Xeon).", "a search for resting places and paths, by the learned potential PET-MAD-S 1.6 (80 atoms): 1,416 s on 8 vCPUs (AMD EPYC).", "r²SCAN+rVV10 climbing elastic band in our DFT code, with a search for lower electronic states at its top, 2 runs (80 atoms): 2,189 to 2,517 s each on 16 vCPUs (AMD EPYC).", "single points in our DFT code, with searches for lower electronic states, by r²SCAN+rVV10, rev-vdW-DF2, RPBE, 4 runs (1 to 80 atoms): 75 to 1,758 s each on 16 vCPUs (AMD EPYC, Intel Xeon).", "HSE06+rVV10 single point in our DFT code, started from r²SCAN+rVV10's, with searches for lower electronic states, 2 runs (80 atoms): 3,005 to 10,549 s each on 16 vCPUs (AMD EPYC, AMD EPYC 9755).", "single points in our DFT code, with searches for lower electronic states, by r²SCAN+rVV10 (79 atoms): 549 s on 16 vCPUs (AMD EPYC).", "HSE06+rVV10 single point in our DFT code, started from r²SCAN+rVV10's, with searches for lower electronic states, 2 runs (1 to 79 atoms): 18 to 49 s each on one H200.", "r²SCAN+rVV10 relaxation of the solid metal in our DFT code (2 atoms): 29 s on 8 vCPUs (AMD EPYC)."]}